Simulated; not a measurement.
{"formula": "ZrMnRh2", "space_group": "P4/mmm", "property": "relaxed structure and formation energy", "method": {"name": "r²SCAN", "program": "dft", "known_error": "On magnetic metals in our tests, it missed measured formation enthalpies by 0.08 eV per atom and volumes by 2% on average. Its competing phases and elements may have used any of our builds. Put on one zero, their energies agreed within 0.13 meV per atom in nine of ten, but about one magnetic run in fifty ended in another state."}, "notes": ["A learned potential took the relaxation's first steps, and DFT finished it. No distortion of lower symmetry was looked for, except any that an order of spins or orbitals brings, so the crystal may be unstable against one.", "The hull is built from a list of measured and predicted phases of these elements, in the same method. Most of those were relaxed by a learned potential and then loosely by DFT, which in a few left the potential's cell as it was.", "In our tests the cohesive energies of 22 transition metals missed by 0.4 eV per atom on average, and a compound carries its elements' errors in proportion.", "The states at the Fermi level are averaged over about 0.1 eV.", "The formation energy is relative to ω-Zr (lower in r²SCAN than its usual form), antiferromagnetic δ-Mn (lower in r²SCAN than its usual form) and fcc Rh.", "r²SCAN can give a metal moments that are too large, or that the real one lacks, and can choose the wrong order."], "values": {"formation_energy_eV_per_atom": -0.767, "energy_above_hull_meV_per_atom": 0, "cohesive_energy_eV_per_atom": 5.72, "band_gap_eV": 0.0, "states_at_fermi_level_per_eV_per_atom": 0.27, "unenhanced_sommerfeld_coefficient_mJ_per_K2_per_mol_of_atoms": 0.64, "density_g_per_cm3": 9.26, "volume_Å3_per_atom": 15.78, "magnetic_order": "ferromagnetic", "kind_of_order_is_decided_in_this_method": true, "net_moment_μB_per_formula_unit": 4.73, "dimensions_of_bonding": 3, "is_polar": false, "nearest_neighbours_Å": {"Mn–Rh": 2.74, "Zr–Rh": 2.74}, "neighbours": {"Zr": "8 Rh at 2.74 Å, 4 Mn at 3.04 Å and 2 Zr at 3.40 Å", "Mn": "8 Rh at 2.74 Å and 4 Zr at 3.04 Å", "Rh": "4 Zr at 2.74 Å, 4 Mn at 2.74 Å and 4 Rh at 3.04 Å"}, "shortest_distances_of_other_pairs_Å": {"Mn–Mn": 3.4}, "lowest_mixture_of_other_formulas": [{"formula": "Mn2Rh", "space_group": "Cmcm", "share_of_atoms": 0.375, "formation_energy_eV_per_atom": -0.39, "structure_is_from": "Alexandria"}, {"formula": "Zr3Rh5", "space_group": "Cmcm", "share_of_atoms": 0.333, "formation_energy_eV_per_atom": -0.865, "structure_is_from": "the Materials Project"}, {"formula": "Zr3Rh4", "space_group": "R-3", "share_of_atoms": 0.292, "formation_energy_eV_per_atom": -0.875, "structure_is_from": "Alexandria"}], "energy_above_that_mixture_meV_per_atom": -77}, "structure": {"cell": {"a": 4.306, "c": 3.405}, "sites": [["Zr", "1a", 0, 0, 0], ["Mn", "1c", 0.5, 0.5, 0], ["Rh", "2e", 0, 0.5, 0.5]], "relaxed_in": "r²SCAN", "before_relaxation": {"source": "a calculated one from the Open Quantum Materials Database", "space_group": "P4/mmm", "cell": {"a": 4.297, "c": 3.461}, "sites": [["Zr", "1a", 0, 0, 0], ["Mn", "1c", 0.5, 0.5, 0], ["Rh", "2e", 0, 0.5, 0.5]]}}, "notes_on_the_results": {"notes": ["Another structure of this formula, one from the Materials Project in space group Fm-3m, lies 1 meV per atom above the crystal, which counts as a tie, and has nearly the same volume.", "The relaxed crystal is itself among the listed phases, one from OQMD."]}, "run_times": {"relaxation_and_ground_state": ["The learned potential PET-OMat, first guess at the structure, which DFT may not use (4 atoms): 13 s on 4 vCPUs (Intel Xeon).", "r²SCAN single point, 13 runs (spin-polarised): from 7 s (4 atoms, 144 k-points) to 64 s (16 atoms, 112 k-points, light settings) on 4 vCPUs (Intel Xeon), summing to 4.3 min.", "r²SCAN single point, 3 runs (spin-polarised): from 11 s (16 atoms, 128 k-points, light settings) to 82 s (16 atoms, 832 k-points) on 16 vCPUs (Intel Xeon), summing to 2.4 min.", "r²SCAN relaxation, 2 runs (4 atoms, spin-polarised, 6 steps): 16 s (588 k-points) and 49 s (3,328 k-points) on 4 vCPUs (Intel Xeon 6975P-C).", "r²SCAN relaxation, 5 runs (spin-polarised): from 10 s (8 atoms, 288 k-points, 5 steps) to 2.3 min (16 atoms, 832 k-points, 5 steps) on 16 vCPUs, summing to 3.4 min.", "r²SCAN single point with band energies (4 atoms, 3,328 k-points, bands at 312 k-points, spin-polarised): 13 s on 16 vCPUs (Intel Xeon).", "Together these used 2.0 vCPU-hours."]}}